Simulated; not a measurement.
{"material": "amorphous SiO₂/largely crystalline HfO₂ with an oxide layer of 50% B and 50% Dy", "family": "dipole layers between amorphous silica and largely crystalline hafnia", "design": {"dopant": "B", "codopant": "Dy", "share": 50}, "added_cations_1e14_per_cm2": {"B": 3.63, "Dy": 3.63}, "method": "Learned potentials made this structure. NEP89 quenched the two films, and PET-MAD relaxed them, and then, with every mass set to 25 u, melted the middle of the stack at 5000 K, held it at 3200 K for 4.5 ps, cooled it to 1400 K in 9 ps and then to 100 K, and relaxed it. r²SCAN in our DFT code at 500 eV (PAW, Γ point, dipole correction) then relaxed it for up to 12 steps, towards 0.12 eV/Å. Atoms tagged 0 stayed where the potentials put them, and those tagged 2 moved as one body. The undoped stacks' and crystalline oxides' values were calculated beforehand in our DFT code, with the same PAW files. A threshold shift is the vacuum step of a blank, which is the same stack with a layer of HfO₂, less this stack's. The learned potential is poor for open 4f shells, so it melted Y in place of Dy, and only the DFT relaxation tells the two apart. There Dy is trivalent, with its 4f electrons held in the core, so their levels are left out of the gap.", "check_against_measurements": "This method missed its check: for six elements, differences between mean shifts were 0.32 V off, where 0.25 was allowed and predicting no change gives 0.44. That supports a large change's direction, and not its size. The other quantities are unchecked. No measured shift was compared for B. Measured with Dy alone, in other stacks: about −0.25 V from a 1 nm cap, of which an unknown share reached the interface (Van Elshocht et al., Journal of Vacuum Science and Technology B 27, 209, 2009).", "limits": "There is no silicon channel, gate metal or fixed charge, and the layer was put at the interface by hand. The potentials have no explicit long-range electrostatics. PET-MAD's energies favour large dipoles more than r²SCAN's do, so it probably exaggerates differences between layers. The slab's free faces can set its gap. The melt's height is fixed by an assumed volume for each oxide, which the added thickness mostly repeats.", "note": "This is one small glass. Its step scatters from glass to glass by 0.6 to 1.2 V, depending on the layer, so only the mean of many is a prediction. A state's shares are as our DFT code divides it among the atoms, and another division would give other shares.", "caution": "Some of these results are doubtful; see the notes after them.", "zero_of_the_shifts": "The blank only adds HfO₂ to HfO₂, which should shift nothing, yet its vacuum step lies 0.26 ± 0.05 V from that of the stack with no layer, for an unknown cause. So the zero of these shifts is unsure by about that much, and those from the blank were mostly more negative than the measured ones.", "threshold_shift_of_all_cells_V": {"mean": -0.361, "standard_error": 0.077, "cells": 128, "mean_from_the_stack_with_no_layer": -0.097}, "r2SCAN": {"vacuum_step_hafnia_less_silica_eV": -1.055, "slab_gap_eV": 3.956, "highest_filled_state_shares": {"Si": 0.02, "O": 0.96, "Hf": 0.0, "B": 0.0, "Dy": 0.02}, "lowest_empty_state_shares": {"Si": 0.0, "O": 0.44, "Hf": 0.56, "B": 0.0, "Dy": 0.0}, "threshold_shift_V": -0.485, "largest_force_left_eV_per_angstrom": 0.054, "dopants": {"B": {"effective_coordination_number": 2.93, "oxygen_bond_angstrom": 1.366, "share_of_its_oxygens_on_Si": 0.09, "share_of_its_oxygens_on_Hf": 0.64}, "Dy": {"effective_coordination_number": 5.5, "oxygen_bond_angstrom": 2.27, "share_of_its_oxygens_on_Si": 0.41, "share_of_its_oxygens_on_Hf": 0.59}}, "Si_O_Si_bridges": 44, "oxygens_on_one_Si": 8, "O_O_bonds": 0}, "structure_from_the_learned_potentials": {"cell_angstrom": [10.5, 10.5, 30.0], "elements": "Si O Si O O O O Si Si Si O Si Si O O O O O Si O O O Si Si O O Si O O Si Si O Si O O O O O Si O O Si O O O O O Si Si O O O O Si Si O O O O O O Si Si O O O O Si O Si O O O Hf Hf O Hf Hf O Hf Hf O O O O O O O O O Hf Hf Hf O O O O O O O Hf Hf Hf Hf O O O O Hf O O O Hf O O Hf O O O O O Hf O O O O O Hf O O O O Hf O Hf Hf Hf Hf O O O O O Hf B O O O O Dy Dy Dy O O O O O B O Dy B O O B", "tags": "11111001000011011001110101010110000100111000010100101100000111001011101122211121121121111122211112121112121211111212221211212212111211111211122111111111111111111111", "positions_angstrom": [[6.409, 7.004, 9.967], [9.726, 9.799, 15.471], [5.113, 0.836, 13.225], [3.667, 1.229, 12.563], [7.123, 0.424, 10.043], [4.228, 0.771, 6.388], [3.615, 0.023, 8.743], [2.298, 4.886, 11.854], [8.544, 1.323, 6.504], [1.654, 8.799, 7.009], [7.317, 7.693, 6.486], [6.32, 3.353, 6.541], [8.304, 3.611, 11.205], [6.971, 3.152, 10.465], [10.498, 6.438, 8.93], [6.048, 5.046, 13.731], [9.246, 4.384, 10.146], [3.289, 8.769, 6.84], [4.272, 9.977, 7.358], [6.928, 8.425, 10.52], [8.695, 4.002, 18.609], [7.487, 7.299, 13.231], [1.027, 1.058, 6.22], [5.667, 3.076, 9.533], [3.034, 5.487, 8.405], [4.486, 2.201, 10.225], [7.544, 6.204, 7.128], [0.838, 5.457, 11.4], [8.376, 9.32, 8.369], [6.836, 9.862, 11.226], [10.254, 0.737, 14.893], [3.107, 3.1, 7.515], [0.102, 6.146, 7.35], [7.594, 2.522, 5.956], [7.888, 10.376, 6.089], [10.301, 0.571, 13.234], [9.104, 5.886, 6.821], [1.35, 9.315, 8.55], [3.187, 1.91, 11.184], [9.681, 0.21, 10.45], [2.468, 3.301, 11.622], [2.081, 4.222, 8.05], [1.308, 1.248, 7.825], [0.946, 4.78, 7.042], [2.177, 1.953, 5.442], [5.202, 0.023, 14.596], [8.712, 1.345, 8.149], [7.033, 5.869, 12.73], [7.343, 9.203, 7.089], [6.665, 4.953, 6.548], [8.042, 10.162, 12.347], [1.139, 9.95, 5.962], [7.596, 8.132, 16.159], [4.069, 5.754, 9.592], [8.544, 0.18, 9.273], [5.803, 9.532, 7.48], [6.145, 2.661, 8.019], [0.892, 7.412, 6.7], [7.179, 6.339, 8.707], [8.136, 4.61, 12.488], [1.176, 3.956, 9.364], [9.303, 0.695, 11.993], [2.012, 0.276, 8.937], [4.918, 3.121, 5.704], [2.596, 5.131, 13.454], [10.025, 1.533, 5.86], [2.051, 1.006, 10.395], [0.165, 5.117, 9.961], [5.116, 4.567, 9.404], [3.613, 2.255, 6.214], [4.86, 7.156, 9.47], [6.441, 5.997, 11.217], [1.961, 9.6, 22.71], [8.967, 7.929, 23.84], [0.228, 5.492, 22.231], [7.342, 8.857, 20.273], [8.964, 2.558, 21.582], [7.163, 5.355, 18.357], [8.976, 4.503, 22.737], [8.792, 2.313, 17.464], [5.451, 7.906, 20.08], [7.217, 6.684, 23.968], [9.013, 6.754, 18.237], [7.204, 1.034, 21.433], [5.465, 1.537, 23.414], [8.9, 1.47, 19.58], [0.237, 1.572, 17.797], [0.192, 6.3, 20.353], [5.572, 4.21, 18.975], [7.053, 3.303, 16.653], [3.708, 0.201, 23.247], [7.209, 0.201, 23.258], [5.464, 7.937, 23.833], [3.034, 6.43, 16.526], [3.782, 0.989, 21.411], [1.964, 1.575, 19.797], [3.669, 8.839, 20.513], [3.719, 9.123, 24.55], [1.956, 9.682, 18.865], [8.967, 1.533, 23.43], [0.304, 0.337, 19.466], [3.622, 0.278, 19.44], [1.916, 2.446, 16.853], [3.727, 5.496, 22.23], [3.604, 6.157, 20.29], [1.966, 1.537, 23.412], [7.327, 6.222, 20.252], [1.956, 7.03, 22.033], [9.518, 8.346, 16.817], [0.183, 8.911, 20.53], [5.372, 9.719, 18.976], [0.795, 7.455, 16.431], [1.975, 2.577, 21.589], [5.478, 4.51, 22.727], [9.351, 9.436, 18.458], [0.206, 0.199, 23.257], [5.458, 7.029, 22.027], [3.717, 6.682, 23.97], [1.872, 6.771, 18.429], [0.213, 9.119, 24.558], [7.139, 1.101, 17.675], [5.463, 2.582, 17.712], [7.206, 9.122, 24.558], [4.491, 4.145, 16.793], [1.976, 4.507, 22.728], [0.218, 6.678, 23.977], [7.241, 3.551, 21.224], [7.232, 5.493, 22.23], [0.214, 3.633, 20.969], [3.65, 1.512, 17.596], [3.71, 3.545, 21.211], [5.466, 9.602, 22.698], [7.076, 0.275, 19.501], [5.383, 6.792, 18.47], [3.779, 5.363, 18.347], [9.042, 7.747, 20.056], [5.469, 2.608, 21.618], [1.963, 7.932, 23.838], [2.219, 4.026, 18.324], [8.916, 4.769, 15.273], [0.14, 1.079, 21.441], [8.97, 7.026, 22.032], [8.961, 9.596, 22.712], [1.925, 7.904, 20.155], [1.852, 4.332, 14.382], [5.479, 1.695, 19.638], [9.059, 1.804, 15.356], [5.516, 7.497, 15.251], [6.733, 5.913, 16.486], [4.42, 5.461, 15.077], [0.229, 4.875, 18.711], [7.499, 3.327, 14.449], [2.581, 3.652, 15.261], [5.551, 10.053, 12.144], [0.146, 3.849, 16.62], [6.164, 2.042, 13.261], [1.193, 1.24, 15.393], [1.892, 6.973, 17.032], [0.515, 4.438, 14.306], [6.78, 9.081, 14.286], [10.156, 4.37, 15.408], [3.401, 5.738, 11.06], [8.937, 2.278, 11.903], [6.59, 7.159, 16.016]]}, "structure_after_r2SCAN": {"cell_angstrom": [10.5, 10.5, 30.0], "elements": "Si O Si O O O O Si Si Si O Si Si O O O O O Si O O O Si Si O O Si O O Si Si O Si O O O O O Si O O Si O O O O O Si Si O O O O Si Si O O O O O O Si Si O O O O Si O Si O O O Hf Hf O Hf Hf O Hf Hf O O O O O O O O O Hf Hf Hf O O O O O O O Hf Hf Hf Hf O O O O Hf O O O Hf O O Hf O O O O O Hf O O O O O Hf O O O O Hf O Hf Hf Hf Hf O O O O O Hf B O O O O Dy Dy Dy O O O O O B O Dy B O O B", "tags": "11111001000011011001110101010110000100111000010100101100000111001011101122211121121121111122211112121112121211111212221211212212111211111211122111111111111111111111", "positions_angstrom": [[6.394, 6.974, 9.966], [9.08, 9.438, 15.256], [5.052, 0.727, 13.173], [3.597, 1.186, 12.576], [7.1, 0.405, 10.011], [4.228, 0.771, 6.388], [3.615, 0.023, 8.743], [2.256, 4.813, 11.859], [8.544, 1.323, 6.504], [1.654, 8.799, 7.009], [7.317, 7.693, 6.486], [6.32, 3.353, 6.541], [8.284, 3.561, 11.236], [6.966, 3.115, 10.465], [10.498, 6.438, 8.93], [5.859, 4.908, 13.622], [9.224, 4.38, 10.202], [3.289, 8.769, 6.84], [4.272, 9.977, 7.358], [6.91, 8.395, 10.506], [8.357, 3.609, 18.566], [7.399, 7.145, 13.32], [1.027, 1.058, 6.22], [5.656, 3.039, 9.542], [3.034, 5.487, 8.405], [4.491, 2.136, 10.234], [7.544, 6.204, 7.128], [0.821, 5.433, 11.402], [8.376, 9.32, 8.369], [6.748, 9.839, 11.177], [9.849, 0.365, 14.899], [3.107, 3.1, 7.515], [0.102, 6.146, 7.35], [7.594, 2.522, 5.956], [7.888, 10.376, 6.089], [10.133, 0.408, 13.27], [9.104, 5.886, 6.821], [1.35, 9.315, 8.55], [3.175, 1.862, 11.178], [9.648, 0.156, 10.468], [2.438, 3.252, 11.547], [2.081, 4.222, 8.05], [1.308, 1.248, 7.825], [0.946, 4.78, 7.042], [2.177, 1.953, 5.442], [5.164, -0.098, 14.534], [8.712, 1.345, 8.149], [6.929, 5.754, 12.733], [7.343, 9.203, 7.089], [6.665, 4.953, 6.548], [7.918, 10.115, 12.326], [1.139, 9.95, 5.962], [7.182, 7.831, 16.234], [4.044, 5.717, 9.629], [8.544, 0.18, 9.273], [5.803, 9.532, 7.48], [6.145, 2.661, 8.019], [0.892, 7.412, 6.7], [7.179, 6.339, 8.707], [8.051, 4.505, 12.548], [1.149, 3.955, 9.348], [9.201, 0.618, 11.994], [2.012, 0.276, 8.937], [4.918, 3.121, 5.704], [2.452, 4.902, 13.492], [10.025, 1.533, 5.86], [2.029, 0.969, 10.397], [0.141, 5.108, 9.963], [5.077, 4.521, 9.439], [3.613, 2.255, 6.214], [4.837, 7.117, 9.505], [6.456, 5.949, 11.195], [1.548, 9.108, 22.615], [8.554, 7.437, 23.746], [-0.185, 5.0, 22.137], [6.96, 8.41, 20.142], [8.546, 2.079, 21.505], [6.808, 4.921, 18.16], [8.564, 4.011, 22.643], [8.383, 1.907, 17.472], [5.051, 7.44, 19.986], [6.805, 6.192, 23.873], [8.575, 6.393, 18.108], [6.77, 0.539, 21.34], [5.053, 1.045, 23.32], [8.458, 1.022, 19.504], [-0.143, 1.399, 17.858], [-0.22, 5.819, 20.262], [5.19, 3.803, 18.851], [6.729, 3.057, 16.683], [3.296, -0.291, 23.152], [6.797, -0.291, 23.164], [5.052, 7.445, 23.739], [2.654, 6.028, 16.437], [3.404, 0.494, 21.322], [1.59, 1.103, 19.744], [3.253, 8.357, 20.399], [3.307, 8.631, 24.456], [1.537, 9.236, 18.78], [8.555, 1.041, 23.336], [-0.086, -0.072, 19.37], [3.216, -0.181, 19.331], [1.586, 2.073, 16.731], [3.315, 5.004, 22.136], [3.224, 5.684, 20.192], [1.554, 1.045, 23.318], [6.936, 5.728, 20.137], [1.544, 6.538, 21.939], [9.141, 7.943, 16.738], [-0.255, 8.442, 20.414], [4.967, 9.268, 18.896], [0.458, 7.154, 16.363], [1.578, 2.093, 21.525], [5.065, 4.017, 22.632], [9.036, 9.12, 18.267], [-0.206, -0.293, 23.163], [5.045, 6.537, 21.933], [3.305, 6.19, 23.876], [1.452, 6.282, 18.339], [-0.2, 8.627, 24.464], [6.708, 0.724, 17.57], [5.058, 2.181, 17.605], [6.794, 8.63, 24.464], [4.123, 3.748, 16.624], [1.564, 4.015, 22.634], [-0.195, 6.186, 23.882], [6.827, 3.061, 21.145], [6.82, 5.001, 22.135], [-0.183, 3.15, 20.884], [3.274, 1.086, 17.508], [3.302, 3.06, 21.145], [5.054, 9.11, 22.604], [6.641, -0.163, 19.396], [5.008, 6.372, 18.355], [3.416, 4.927, 18.246], [8.62, 7.252, 19.983], [5.054, 2.115, 21.536], [1.551, 7.44, 23.744], [1.96, 3.526, 18.317], [8.703, 4.63, 15.382], [-0.279, 0.601, 21.351], [8.558, 6.534, 21.938], [8.548, 9.104, 22.618], [1.497, 7.441, 20.06], [1.599, 4.07, 14.327], [5.065, 1.271, 19.529], [8.744, 1.526, 15.367], [5.201, 7.342, 15.102], [6.252, 5.609, 16.304], [4.231, 5.3, 15.029], [-0.055, 4.293, 18.72], [7.264, 3.242, 14.489], [2.17, 3.114, 15.048], [5.42, 10.016, 12.022], [-0.007, 3.622, 16.553], [6.104, 1.931, 13.199], [0.774, 0.631, 15.576], [1.509, 6.563, 16.953], [0.297, 4.43, 14.318], [6.771, 8.956, 14.346], [9.967, 4.243, 15.425], [3.379, 5.686, 11.108], [8.922, 2.215, 11.896], [6.185, 6.916, 15.929]]}, "notes_on_the_results": {"known_limit": "Where our DFT code holds a lanthanide's 4f shell in the core, it uses pslibrary's PAW files with an added f projector. That projector was set by agreement with VASP, so a repeat in VASP isn't wholly independent. "}, "run_times": ["melt and quench of 2 cells with the learned potential PET-MAD, 64 runs (164 atoms): 2,063 to 5,415 s each on 4 vCPUs (AMD EPYC, Intel Xeon).", "r²SCAN relaxation in our DFT code, 128 runs (164 atoms): 121 to 945 s each on 16 vCPUs (AMD EPYC, Intel Xeon).", "HSE06 single point in our DFT code, 4 runs (164 atoms): 488 to 1,310 s each on 16 vCPUs (AMD EPYC, Intel Xeon)."]}